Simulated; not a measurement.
{"material": "amorphous SiO₂/largely crystalline HfO₂ with an oxide layer of Ra", "family": "dipole layers between amorphous silica and largely crystalline hafnia", "design": {"dopant": "Ra", "codopant": null, "share": 50}, "added_cations_1e14_per_cm2": {"Ra": 7.26}, "method": "Learned potentials made this structure. NEP89 quenched the two films, and PET-MAD relaxed them, and then, with every mass set to 25 u, melted the middle of the stack at 5000 K, held it at 3200 K for 4.5 ps, cooled it to 1400 K in 9 ps and then to 100 K, and relaxed it. r²SCAN at 500 eV (PAW, Γ point, dipole correction) then relaxed it for up to 12 steps, towards 0.12 eV/Å. Atoms tagged 0 stayed where the potentials put them, and those tagged 2 moved as one body. The undoped stacks' and crystalline oxides' values were calculated beforehand in the DFT code, with the same PAW files. A threshold shift is the vacuum step of a blank, which is the same stack with a layer of HfO₂, less this stack's.", "check_against_measurements": "This method missed its check: for six elements, differences between mean shifts were 0.32 V off, where 0.25 was allowed and predicting no change gives 0.44. That supports a large change's direction, and not its size. The other quantities are unchecked. No measured shift was compared for Ra.", "limits": "There is no silicon channel, gate metal or fixed charge, and the layer was put at the interface by hand. The potentials have no explicit long-range electrostatics. PET-MAD's energies favour large dipoles more than r²SCAN's do, so it probably exaggerates differences between layers. The slab's free faces can set its gap. The melt's height is fixed by an assumed volume for each oxide, which the added thickness mostly repeats.", "note": "This is one small glass. Its step scatters from glass to glass by 0.6 to 1.2 V, depending on the layer, so only the mean of many is a prediction. A state's shares are as the DFT code divides it among the atoms, and another division would give other shares.", "zero_of_the_shifts": "The blank only adds HfO₂ to HfO₂, which should shift nothing, yet its vacuum step lies 0.26 ± 0.05 V from that of the stack with no layer, for an unknown cause. So the zero of these shifts is unsure by about that much, and those from the blank were mostly more negative than the measured ones.", "threshold_shift_of_all_cells_V": {"mean": -1.057, "standard_error": 0.083, "cells": 127, "mean_from_the_stack_with_no_layer": -0.793}, "r2SCAN": {"vacuum_step_hafnia_less_silica_eV": -1.386, "slab_gap_eV": 3.64, "highest_filled_state_shares": {"O": 0.9, "Si": 0.04, "Hf": 0.0, "Ra": 0.05}, "lowest_empty_state_shares": {"O": 0.56, "Si": 0.01, "Hf": 0.09, "Ra": 0.34}, "threshold_shift_V": -0.475, "largest_force_left_eV_per_angstrom": 0.339, "dopants": {"Ra": {"effective_coordination_number": 5.71, "oxygen_bond_angstrom": 2.785, "share_of_its_oxygens_on_Si": 0.42, "share_of_its_oxygens_on_Hf": 0.67}}, "Si_O_Si_bridges": 44, "oxygens_on_one_Si": 8, "O_O_bonds": 0}, "structure_from_the_learned_potentials": {"cell_angstrom": [10.5, 10.5, 30.0], "elements": "O O O O Si O Si O O O O O Si O O Si Si Si O Si Si O O O Si O Si O O Si O O O Si O O O O O Si Si O O Si O O O O O Si Si O O O O O O Si Si O Si O O O Si Si O O Si O O Si O Hf Hf O O O O O O O O O O O O Hf O O Hf Hf O O O Hf Hf O O Hf O Hf Hf O Hf Hf Hf Hf O O Hf O Hf O O O O O O O O O O Hf O O O O Hf Hf Hf Hf O O O O Hf O Hf O O Hf O O O Ra Ra Ra O Ra O O Ra O Ra O Ra O Ra O", "tags": "0100111100100001010001101111000100100000111011001000101111110001101011012121122222111221122212221112111211211122221211112111212221121222222121111111111111111111", "positions_angstrom": [[7.958, 3.794, 7.801], [4.681, 6.187, 9.816], [5.118, 6.359, 5.501], [9.864, 5.05, 6.25], [1.322, 8.98, 9.962], [1.046, 3.105, 10.166], [3.626, 5.014, 10.221], [6.095, 8.405, 10.192], [9.252, 0.925, 7.952], [0.346, 1.408, 5.819], [4.379, 4.006, 11.291], [6.62, 9.999, 7.815], [1.799, 3.466, 8.763], [5.679, 4.941, 7.59], [5.818, 0.955, 5.642], [9.103, 8.694, 13.566], [1.825, 1.175, 6.497], [5.343, 7.14, 10.917], [1.164, 7.209, 6.708], [4.845, 2.131, 6.192], [5.746, 4.946, 5.957], [6.524, 3.7, 9.876], [4.349, 10.189, 11.926], [1.703, 10.051, 6.502], [1.748, 2.163, 11.338], [4.296, 7.621, 12.061], [7.837, 6.466, 12.212], [6.249, 3.034, 12.611], [5.318, 7.782, 7.83], [0.31, 5.913, 7.282], [3.46, 8.271, 6.156], [2.122, 3.004, 12.644], [8.858, 8.914, 8.981], [5.643, 9.071, 8.764], [2.192, 9.069, 11.278], [2.117, 8.838, 8.581], [7.311, 4.863, 5.492], [4.976, 3.59, 5.44], [1.847, 2.175, 7.785], [2.095, 8.552, 6.982], [9.408, 7.483, 9.566], [9.484, 9.783, 12.44], [5.439, 1.528, 10.591], [9.296, 1.217, 6.323], [8.449, 5.384, 13.17], [3.328, 3.938, 9.035], [4.357, 10.012, 9.082], [9.771, 6.56, 8.307], [8.579, 6.706, 10.726], [6.4, 3.652, 8.274], [5.002, 7.804, 6.23], [8.697, 2.614, 5.746], [0.324, 7.756, 10.316], [8.28, 0.032, 5.773], [0.424, 10.298, 9.663], [8.726, 0.772, 10.502], [2.407, 5.705, 10.888], [9.373, 10.469, 9.225], [4.237, 0.475, 10.46], [2.892, 8.874, 13.9], [6.719, 10.214, 6.177], [3.318, 1.574, 5.919], [5.481, 2.404, 7.702], [0.598, 1.144, 11.88], [9.499, 0.819, 11.948], [8.514, 4.124, 6.304], [2.842, 1.284, 10.508], [6.064, 8.851, 5.553], [5.714, 3.064, 11.134], [6.293, 6.192, 11.81], [1.253, 4.799, 8.014], [3.387, 8.925, 12.371], [6.386, 2.388, 22.736], [6.588, 10.332, 19.165], [7.851, 2.386, 24.128], [0.016, 0.506, 20.983], [2.485, 7.815, 16.909], [1.133, 5.888, 22.739], [1.133, 9.393, 22.736], [1.136, 2.391, 22.746], [9.109, 9.401, 22.538], [3.897, 7.642, 24.495], [8.303, 1.148, 19.676], [5.627, 0.872, 20.829], [0.873, 9.868, 15.643], [6.703, 4.134, 24.558], [3.86, 9.402, 22.539], [9.482, 9.45, 20.443], [0.285, 4.423, 20.975], [3.895, 4.14, 24.505], [5.273, 7.636, 23.029], [7.856, 5.885, 24.127], [8.344, 6.464, 18.709], [1.458, 7.641, 24.548], [9.111, 2.389, 22.546], [5.267, 0.638, 23.028], [5.162, 2.982, 16.959], [10.372, 7.567, 16.575], [7.8, 7.914, 12.988], [0.017, 0.641, 23.03], [2.95, 0.577, 20.306], [9.619, 9.645, 16.673], [3.668, 9.154, 20.447], [6.708, 7.636, 24.554], [1.96, 5.618, 20.725], [8.168, 1.986, 17.563], [7.856, 9.39, 24.125], [4.042, 2.275, 20.224], [9.167, 3.626, 17.694], [10.487, 9.284, 18.611], [2.605, 5.888, 24.125], [6.383, 9.388, 22.739], [2.604, 2.39, 24.133], [9.143, 4.14, 24.502], [2.891, 4.032, 20.255], [1.452, 0.638, 24.557], [0.734, 5.791, 19.028], [7.627, 10.303, 17.424], [10.274, 7.582, 20.87], [8.058, 4.253, 20.429], [9.142, 0.638, 24.503], [6.966, 2.444, 16.065], [7.607, 8.98, 20.044], [9.326, 5.773, 20.204], [6.7, 0.638, 24.554], [3.687, 2.312, 18.248], [3.894, 0.641, 24.501], [1.455, 4.142, 24.56], [0.02, 7.641, 23.026], [7.221, 2.557, 20.743], [1.075, 7.599, 18.252], [0.019, 4.138, 23.034], [4.78, 9.513, 18.762], [9.11, 5.891, 22.542], [9.148, 7.642, 24.495], [3.863, 5.886, 22.542], [2.604, 9.393, 24.123], [3.86, 2.393, 22.547], [5.268, 4.135, 23.033], [1.852, 5.925, 14.521], [6.384, 5.884, 22.743], [1.474, 7.753, 15.046], [5.048, 7.828, 20.969], [5.368, 4.87, 16.771], [6.328, 2.26, 18.691], [3.36, 10.432, 16.63], [6.53, 0.937, 13.877], [8.472, 5.55, 16.107], [8.949, 1.76, 13.105], [5.796, 6.016, 19.271], [2.446, 7.595, 19.928], [8.604, 9.398, 14.935], [4.257, 4.717, 13.933], [10.365, 7.724, 13.765], [0.621, 1.901, 14.637], [9.909, 1.107, 16.973], [0.663, 2.333, 19.302], [4.218, 2.241, 15.407], [0.46, 5.366, 12.241], [5.474, 3.705, 20.865]]}, "structure_after_r2SCAN": {"cell_angstrom": [10.5, 10.5, 30.0], "elements": "O O O O Si O Si O O O O O Si O O Si Si Si O Si Si O O O Si O Si O O Si O O O Si O O O O O Si Si O O Si O O O O O Si Si O O O O O O Si Si O Si O O O Si Si O O Si O O Si O Hf Hf O O O O O O O O O O O O Hf O O Hf Hf O O O Hf Hf O O Hf O Hf Hf O Hf Hf Hf Hf O O Hf O Hf O O O O O O O O O O Hf O O O O Hf Hf Hf Hf O O O O Hf O Hf O O Hf O O O Ra Ra Ra O Ra O O Ra O Ra O Ra O Ra O", "tags": "0100111100100001010001101111000100100000111011001000101111110001101011012121122222111221122212221112111211211122221211112111212221121222222121111111111111111111", "positions_angstrom": [[7.958, 3.794, 7.801], [4.7, 6.159, 9.776], [5.118, 6.359, 5.501], [9.864, 5.05, 6.25], [1.32, 8.988, 9.955], [1.059, 3.091, 10.164], [3.649, 4.983, 10.189], [6.101, 8.393, 10.179], [9.252, 0.925, 7.952], [0.346, 1.408, 5.819], [4.409, 3.966, 11.232], [6.62, 9.999, 7.815], [1.799, 3.466, 8.763], [5.679, 4.941, 7.59], [5.818, 0.955, 5.642], [9.14, 8.673, 13.494], [1.825, 1.175, 6.497], [5.339, 7.115, 10.881], [1.164, 7.209, 6.708], [4.845, 2.131, 6.192], [5.746, 4.946, 5.957], [6.56, 3.687, 9.866], [4.377, 10.182, 11.924], [1.703, 10.051, 6.502], [1.778, 2.132, 11.31], [4.276, 7.602, 12.004], [7.824, 6.476, 12.178], [6.301, 3.022, 12.59], [5.318, 7.782, 7.83], [0.31, 5.913, 7.282], [3.46, 8.271, 6.156], [2.195, 2.946, 12.617], [8.858, 8.914, 8.981], [5.643, 9.071, 8.764], [2.209, 9.107, 11.271], [2.117, 8.838, 8.581], [7.311, 4.863, 5.492], [4.976, 3.59, 5.44], [1.847, 2.175, 7.785], [2.095, 8.552, 6.982], [9.42, 7.488, 9.569], [9.473, 9.754, 12.356], [5.482, 1.508, 10.568], [9.296, 1.217, 6.323], [8.431, 5.395, 13.144], [3.335, 3.925, 8.992], [4.357, 10.012, 9.082], [9.771, 6.56, 8.307], [8.58, 6.694, 10.708], [6.4, 3.652, 8.274], [5.002, 7.804, 6.23], [8.697, 2.614, 5.746], [0.335, 7.756, 10.304], [8.28, 0.032, 5.773], [0.433, 10.298, 9.631], [8.753, 0.809, 10.491], [2.42, 5.661, 10.86], [9.377, 10.472, 9.23], [4.267, 0.475, 10.46], [2.93, 8.843, 13.867], [6.719, 10.214, 6.177], [3.318, 1.574, 5.919], [5.481, 2.404, 7.702], [0.641, 1.11, 11.854], [9.539, 0.813, 11.932], [8.514, 4.124, 6.304], [2.873, 1.277, 10.471], [6.064, 8.851, 5.553], [5.754, 3.041, 11.118], [6.29, 6.183, 11.794], [1.253, 4.799, 8.014], [3.403, 8.917, 12.335], [6.425, 2.047, 22.637], [6.72, 10.15, 19.049], [7.889, 2.045, 24.03], [0.045, 0.084, 20.907], [2.522, 7.711, 16.796], [1.171, 5.547, 22.64], [1.172, 9.052, 22.637], [1.174, 2.05, 22.647], [9.147, 9.06, 22.439], [3.936, 7.301, 24.396], [8.404, 1.056, 19.586], [5.753, 0.603, 20.714], [0.943, 9.81, 15.593], [6.742, 3.793, 24.459], [3.899, 9.062, 22.441], [9.625, 8.952, 20.349], [0.365, 4.081, 20.834], [3.934, 3.799, 24.407], [5.312, 7.296, 22.93], [7.894, 5.544, 24.029], [8.404, 6.273, 18.413], [1.497, 7.3, 24.449], [9.15, 2.048, 22.448], [5.306, 0.298, 22.929], [5.344, 2.84, 16.862], [10.411, 7.456, 16.435], [7.796, 7.918, 12.962], [0.056, 0.3, 22.932], [3.104, 0.3, 20.155], [9.749, 9.567, 16.606], [3.802, 8.854, 20.295], [6.747, 7.295, 24.455], [1.954, 5.323, 20.565], [8.354, 1.916, 17.615], [7.894, 9.049, 24.026], [4.178, 2.038, 20.05], [9.359, 3.592, 18.084], [10.587, 9.077, 18.51], [2.644, 5.547, 24.026], [6.421, 9.047, 22.64], [2.642, 2.049, 24.034], [9.182, 3.799, 24.403], [2.972, 3.75, 20.174], [1.49, 0.297, 24.458], [0.981, 5.456, 18.738], [7.736, 10.311, 17.311], [10.42, 7.115, 20.669], [8.0, 4.075, 20.373], [9.181, 0.297, 24.404], [7.28, 2.584, 16.104], [7.743, 8.774, 19.866], [9.447, 5.081, 19.504], [6.739, 0.298, 24.455], [3.801, 2.119, 18.089], [3.932, 0.3, 24.403], [1.493, 3.801, 24.461], [0.059, 7.3, 22.927], [7.307, 2.323, 20.711], [1.139, 7.35, 18.102], [0.058, 3.797, 22.935], [4.96, 9.251, 18.652], [9.149, 5.55, 22.443], [9.186, 7.301, 24.396], [3.901, 5.545, 22.443], [2.643, 9.052, 24.024], [3.899, 2.052, 22.448], [5.306, 3.794, 22.934], [1.896, 5.875, 14.423], [6.423, 5.543, 22.644], [1.479, 7.669, 14.944], [5.141, 7.543, 20.883], [5.423, 4.736, 16.621], [6.389, 2.106, 18.627], [3.506, 10.219, 16.557], [6.611, 0.87, 13.843], [8.206, 5.402, 15.873], [9.019, 1.738, 13.11], [5.908, 5.731, 19.307], [2.542, 7.36, 19.774], [8.694, 9.38, 14.879], [4.195, 4.616, 13.817], [10.401, 7.693, 13.631], [0.747, 1.813, 14.597], [10.034, 1.084, 16.929], [0.881, 1.852, 19.34], [4.528, 1.979, 15.32], [0.43, 5.251, 12.191], [5.522, 3.419, 20.816]]}, "run_times": ["melt and quench of 2 cells with the learned potential PET-MAD, 64 runs (160 atoms): 1,939 to 7,159 s each on 4 vCPUs (AMD EPYC, Intel Xeon).", "r²SCAN relaxation, 127 runs (160 atoms): 325 to 2,593 s each on 16 vCPUs (AMD EPYC, Intel Xeon).", "HSE06 single point, 4 runs (160 atoms): 514 to 801 s each on 16 vCPUs (AMD EPYC, Intel Xeon)."]}